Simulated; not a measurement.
{"capacitor": "A film of wurtzite AlN (0001), 8 cation planes thick, at the polar bulk's lattice, between Co-ended CoSi₂(001) electrodes", "model": "It's a periodic stack at 0 K, which starts as one domain with abrupt, coherent interfaces, though the search may move their outermost anions. One slab of the electrode joins the film's top to the next image's bottom, which shorts the capacitor. The cell's area is 41.6 Å², each plane has 5 of the film's cations, and the electrodes are strained onto it. Unless a change is named, the film starts stoichiometric, in whole bilayers. Polarisation is counted from the flat, layered form's, so it points to the metal-polar face.", "method": "Plane-wave PAW DFT in VASP 6.6.1 at 520 eV, with 4 irreducible k-points, Gaussian smearing of 0.15 eV and no spin. For each face the learned potential PET-MAD proposed structures, from a basin-hopping search of the registry and the outermost atoms' places, at one orientation of the electrode. Where it found several low ones, they were ranked by three DFT steps each, in a film of 6 cation planes whose middle was held as in the bulk. The whole stack's atoms and its third cell vector were then relaxed in r²SCAN+rVV10, with PET-MAD proposing the steps. Every other method is a single point on that structure. A barrier is the distance from the Fermi level to the film's band edge, extrapolated to its outermost cations along the straight line of the electrostatic potential at its middle's atoms, whose slope is the field. In a polar (001) fluorite that line is fitted with a tail from each face, which falls to 31% a plane, so its field is the one that the middle would have without the faces' distortions. r²SCAN+rVV10's edges are those of a crystal that repeats the film's middle, on a Γ-centred mesh and without spin–orbit coupling. Each other method's edges are those, moved by its difference from r²SCAN+rVV10 in the bulk. r²SCAN+rVV10, PBEsol, LDA and RPBE, whose gaps are too small, are each self-consistent in the whole stack. The values with HSE06's edges keep r²SCAN+rVV10's potential and Fermi level in the stack. The polarisation is the Berry phase of the crystal that repeats the middle, and the displacement field adds the electrons' response to the film's field, by PBEsol's optical permittivity. A layer's offset is null where it lacks a fifth or more of the bulk's anions. A contact is a pair within 1.2 times the sum of its covalent radii, and isn't a bond where anions lie between two metals.", "known_errors": "These ideal interfaces miss our marks against measured ones, which are rough, oxidised and full of defects. Our 52 barriers with HSE06's edges are a mean of 0.6 eV (28%) off, counting three that we couldn't calculate as wholly wrong, and their changes between electrodes 0.47 eV (94%), with 71% of signs right. In GaN the Fermi level always came out too near the valence band, by up to 1.2 eV. In our own tests, HSE06 in the whole stack differed from its edges alone by a mean of 0.15 eV, and by up to 0.7 (25%). An electrode twice as thick moved two stacks' barriers by up to 0.07 eV (3%), and Quantum ESPRESSO matched VASP's PBEsol barriers to a mean of 0.01 eV (under 1%). The barriers' changes on switching also miss our mark. Eight are a mean of 0.7 eV (130%) from measured ones, which is worse than guessing no change. SrRuO₃'s screening length on BaTiO₃ is 2.1 and 3.4 times two measured ones. An electrode twice as thick moved two stacks' changes by 0.05 eV (14 and 10%). Faces of nearly the same energy can have very different barriers, and the search can miss a lower one. Between HfO₂, Hf₀.₅Zr₀.₅O₂ and ZrO₂ on one electrode, beyond the usual shift between those films, 30% of the barriers differed by over 0.25 eV (14% of their mean), and the worst by 2.5 eV, which can reverse the change on switching. So such a difference may come from the face that was found, and not from the film or electrode.", "numerical_checks": "The relaxation took 5 DFT points, and left a largest force of 0.027 eV/Å. A single point with spin ended with moments of up to 0.54 µB, on Co, and an energy 0.031 eV a cell lower. A finer k-mesh moves PBEsol's barriers by up to 0.007 eV (0.2% of its gap), and the voltage across the film from -1.274 to -1.270 V (by 0%). Spin moves r²SCAN+rVV10's barriers by up to 0.021 eV (0.4% of its gap), and the voltage across the film from -1.419 to -1.405 V (by 1%).", "the_film's_bulk": {"lattice": "stress-free", "atoms_in_its_cell": 4, "that_cell's_r²SCAN+rVV10_edges_A": [3.101, 3.101, 4.968], "angles_deg": [90.0, 90.0, 120.0], "gaps_eV": {"r²SCAN+rVV10": 4.93, "PBEsol": 4.22, "LDA": 4.32, "RPBE": 4.34, "TASK": 6.01, "HSE06": 5.67}, "the_polar_phase's_r²SCAN+rVV10_polarisation_across_the_film_uC_per_cm2": 135.2, "its_PBEsol_optical_permittivity": 4.7}, "the_electrodes": {"crystal": "fluorite-type CoSi₂", "face": "Co-ended CoSi₂(001)", "r²SCAN+rVV10_bulk_a_b_c_A": [5.307, 5.307, 5.307], "principal_strains_to_fit_the_film_percent": [1.2, -2.6], "atomic_planes": 7, "atoms_in_its_first_plane": {"Co": 3}}, "on_switching": {"about": "The downward state is the upward one inverted. Each polarity has its own lowest interfaces, so these include any change in their bonding or registry, which a real electrode may not follow. The effective screening length is ε₀ times the barrier's change over the displacement field's, and is negative where that bonding outweighs the imperfect screening.", "either_electrode": {"electron_barrier_with_the_polarisation_pointing_away_less_towards_it_eV": {"r²SCAN+rVV10": 1.42, "PBEsol": 1.27, "LDA": 1.29, "RPBE": 1.3, "the_methods_agree_in_sign": "yes", "PBEsol_on_a_finer_k-mesh": 1.27, "r²SCAN+rVV10_with_spin": 1.41}, "r²SCAN+rVV10_effective_screening_length_A": 0.049}}, "polarised_upwards": {"outcome": "It stays polar, with 97% of the bulk's polarisation across its middle.", "between_the_outermost_cation_planes_A": 17.37, "barriers_at_the_bottom_and_top_eV": {"HSE06's edges on r²SCAN+rVV10's line-up": {"for_electrons": [3.7, 2.28], "for_holes": [1.93, 3.35]}, "r²SCAN+rVV10": {"for_electrons": [3.61, 2.19], "for_holes": [1.28, 2.7]}, "PBEsol": {"for_electrons": [3.05, 1.78], "for_holes": [1.13, 2.4]}, "LDA": {"for_electrons": [3.16, 1.87], "for_holes": [1.12, 2.42]}, "RPBE": {"for_electrons": [3.15, 1.85], "for_holes": [1.15, 2.44]}, "PBEsol_on_a_finer_k-mesh": {"for_electrons": [3.05, 1.78], "for_holes": [1.13, 2.4]}, "r²SCAN+rVV10_with_spin": {"for_electrons": [3.59, 2.18], "for_holes": [1.3, 2.71]}}, "upward_field_in_the_film_MV_per_cm": {"r²SCAN+rVV10": -8.2, "PBEsol": -7.3, "LDA": -7.4, "RPBE": -7.5}, "r²SCAN+rVV10_in_the_middle": {"upward_polarisation_of_its_structure_at_no_field_uC_per_cm2": 131.4, "upward_displacement_field_uC_per_cm2": 128.0, "strain_across_the_film_percent": -0.3}, "r²SCAN+rVV10_cation_planes_from_the_bottom": {"height_A": [0.0, 2.48, 4.96, 7.43, 9.91, 12.39, 14.86, 17.37], "cations'_offset_above_their_layer's_anions_A": [0.55, 0.56, 0.57, 0.57, 0.57, 0.57, 0.57, 0.6], "that_offset_in_the_bulk_A": [0.59, 0.59, 0.59, 0.59, 0.59, 0.59, 0.59, 0.59], "states_at_the_Fermi_level_per_eV_and_cation": [0.0044, 0.00044, 6e-05, 1e-05, 3.1e-05, 0.00029, 0.0029, 0.014], "cations'_mean_Bader_charge_e": [2.4, 2.4, 2.4, 2.4, 2.4, 2.4, 2.4, 2.28]}, "r²SCAN+rVV10_interfaces": {"bottom": {"outermost_cations_to_the_electrode's_first_plane_A": 2.15, "that_plane's_buckling_A": 0.1, "outermost_non-metals'_heights_beyond_those_cations_A": {"N": [0.48, 0.48, 0.58, 0.6, 0.6]}, "contacts_from_the_film_to_the_electrode": [{"pair": "N–Co", "per_nm2": 12.0, "shortest_and_mean_A": [1.88, 2.12]}, {"pair": "Al–Co", "per_nm2": 16.8, "shortest_and_mean_A": [2.58, 2.74]}], "Bader_charge_of_the_electrode's_nearer_half_e_per_nm2": 2.82, "outermost_non-metals'_mean_Bader_charges_e": {"N": -2.12}, "search": "PET-MAD relaxed 192 structures, and DFT tried 3. In J/m² over the chosen one they had 0.00, 0.00, 0.41 in r²SCAN+rVV10, roughly, and -0.03, 0.00, 0.11 on PET-MAD."}, "top": {"outermost_cations_to_the_electrode's_first_plane_A": 2.39, "that_plane's_buckling_A": 2.62, "outermost_non-metals'_heights_beyond_those_cations_A": {"N": [-0.66, -0.61, -0.61, -0.56, -0.56]}, "contacts_from_the_film_to_the_electrode": [{"pair": "N–Co", "per_nm2": 4.8, "shortest_and_mean_A": [2.11, 2.11]}, {"pair": "Al–Co", "per_nm2": 14.4, "shortest_and_mean_A": [2.28, 2.42]}], "Bader_charge_of_the_electrode's_nearer_half_e_per_nm2": -5.03, "outermost_non-metals'_mean_Bader_charges_e": {"N": -2.37}, "search": "PET-MAD relaxed 192 structures, and DFT tried 4. In J/m² over the chosen one they had 0.00, 0.08, 0.07, 0.16 in r²SCAN+rVV10, roughly, and 0.00, 0.04, 0.08, 0.17 on PET-MAD."}}, "r²SCAN+rVV10_structure": {"formula": "N40Al40Co12Si18", "cell_A": [[0.0, 5.371, 0.0], [-7.752, 2.685, 0.0], [1.53, 0.926, 29.005]], "only_these_atoms_are_printed": "those from 0.7 Å inside the outermost cations' planes to 3.7 Å outside", "atoms_x_y_z_A": "Si -3.54 5.44 -3.51; Si -6.08 5.45 -3.51; Si -6.07 2.76 -3.46; Si -3.54 2.75 -3.45; Si -0.96 2.72 -3.42; Si -0.91 5.41 -3.42; Co -7.35 6.70 -2.18; Co -2.27 1.32 -2.18; Co -4.81 4.21 -2.09; N -6.33 3.34 -0.60; N -3.33 3.34 -0.60; N -4.83 5.92 -0.58; N -1.73 0.74 -0.48; N -0.16 3.42 -0.48; Al -4.83 2.36 -0.06; Al -6.38 5.11 0.00; Al -3.27 5.12 0.01; Al -0.16 5.24 0.02; Al -1.74 2.55 0.02; N -3.28 5.15 16.71; N -4.79 2.49 16.76; N -1.76 2.49 16.76; N -6.36 5.14 16.81; N -0.20 5.14 16.81; Al -1.82 0.73 17.30; Al -4.74 6.10 17.30; Al -6.36 3.30 17.38; Al -0.20 3.30 17.38; Al -3.28 3.43 17.49; Co -0.55 5.06 18.88; Co -6.01 5.05 18.89; Si -1.99 3.75 20.03; Si -4.58 3.75 20.04; Si -4.61 6.29 20.09; Si -1.95 0.92 20.09; Si -7.13 3.69 20.26; Si -7.18 6.38 20.26"}}, "notes_on_the_results": {"doubts": ["In this stack, the top electrode's plane 1, counted from the film, rearranged, with atoms 1.2 Å (rms) from its crystal's sites."]}, "run_times": ["r²SCAN+rVV10 relaxation of the film's bulk crystal in VASP (4 atoms): 126 s on 32 vCPUs (AMD EPYC).", "r²SCAN+rVV10, PBEsol, LDA, RPBE, TASK band edges of the film's bulk crystal in VASP (4 atoms): 22 s on 32 vCPUs (AMD EPYC).", "HSE06 band edges of the film's bulk crystal in VASP (4 atoms): 49 s on 32 vCPUs (AMD EPYC).", "r²SCAN+rVV10 Berry phases and PBEsol optical permittivity of the film's bulk crystal in VASP (4 atoms): 206 s on 32 vCPUs (Intel Xeon).", "r²SCAN+rVV10 relaxation of an electrode's bulk crystal in VASP (12 atoms): 708 s on 16 vCPUs (AMD EPYC).", "search for an interface's structure with the learned potential PET-MAD, 2 runs (70 atoms): 280 to 352 s each on 32 vCPUs (AMD EPYC, Intel Xeon).", "first relaxation of a capacitor with the learned potential PET-MAD, 7 runs (90 to 110 atoms): 13 to 18 s each on 8 vCPUs (AMD EPYC, Intel Xeon).", "r²SCAN+rVV10 relaxation of a capacitor in VASP, with steps from PET-MAD, 7 runs (90 to 110 atoms): 664 to 1,739 s each on 32 vCPUs (AMD EPYC, Intel Xeon).", "r²SCAN+rVV10 single point of a capacitor in VASP, with Bader charges by critic2 (110 atoms): 510 s on 32 vCPUs (AMD EPYC).", "PBEsol, LDA, RPBE single points of a capacitor in VASP (110 atoms): 319 s on 32 vCPUs (AMD EPYC).", "PBEsol single point of a capacitor in VASP (110 atoms): 454 s on 32 vCPUs (AMD EPYC).", "r²SCAN+rVV10 single point of a capacitor with spin in VASP (110 atoms): 1,094 s on 32 vCPUs (AMD EPYC).", "single points of a capacitor in VASP, with no result: 592 s on 32 vCPUs (Intel Xeon).", "r²SCAN+rVV10 band edges and Berry phase of a crystal that repeats the film's middle in VASP (4 atoms): 52 s on 32 vCPUs (AMD EPYC)."]}